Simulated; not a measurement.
{"title": "First ligand exchange, on AlN(10-10), with one NH₂ on each top Al and one H on each top N: Al(NMe₂)₃ monomer binds at N–H and loses NMe₂ as HNMe₂", "sort": "first ligand exchange", "process": "Steps of this sort occur in a precursor's half-cycle of atomic layer deposition. These molecules and this surface are one of many combinations that were calculated for comparison, and need not be a working process.", "equation": "N–H* + Al(NMe₂)₃ → N–Al(NMe₂)₂* + HNMe₂", "notation": "A star marks what is bound to the surface. NMe₂ is dimethylamido. Al(NMe₂)₃ arrives as a monomer. Such compounds can form dimers or chains, and the energies leave out what it takes to part those.", "surface": "AlN(10-10), with one NH₂ on each top Al and one H on each top N", "molecules": ["Al(NMe₂)₃, tris(dimethylamido)aluminium", "HNMe₂, dimethylamine"], "series": [{"series": "on several surfaces: Al(NMe₂)₃ monomer binds at X–H and loses NMe₂ as HNMe₂", "what_changes": "the surface", "here": "AlN(10-10), with one NH₂ on each top Al and one H on each top N"}, {"series": "on AlN(10-10), with one NH₂ on each top Al and one H on each top N: AlL₃ binds at N–H and loses L as HL", "what_changes": "the ligand L", "here": "NMe₂ (monomer)"}], "method": {"slab": "The slab was cut from the bulk crystal, with 4 bilayers and the same ending on its back. That and the lowest 2 bilayers are held. The best arrangements from annealing with the learned potential PET-MAD-S were at most 0.01 eV lower in DFT. The cell has r²SCAN+rVV10's own lattice constants. For this record DFT relaxed all but the 72 held atoms of the slab's 144 (Al₄₈N₆₀H₃₆), in a periodic cell of 10.56 by 9.95 Å at 118° (0.93 nm²) that is 30 Å high. Any DFT that went into making the slab beforehand, as for its lattice constants, was done in our DFT code, another plane-wave PAW code.", "dft": "Plane-wave PAW DFT in VASP 6.6.1, with a cutoff of 500 eV, the Γ point alone, Gaussian smearing of 0.01 eV and a dipole correction. Each gas is one molecule in a box, at the same cutoff. The PAW datasets are VASP's Al, C_GW_new, H_GW and N_GW_new, whose projectors are applied in real space on slabs. Structures were converged on r²SCAN+rVV10's own forces, to 0.03 eV/Å unless a doubt says otherwise, by our optimiser, in which a learned potential only chooses the next point. Each energy is then a single point from a fresh start, with its total moment held at a whole number. Where a closed shell on a slab had orbitals that polarise easily, or a narrow gap, a start with opposed moments was tried too, and a triplet if that won, if the gap was narrow or, in r²SCAN+rVV10, if one atom had filled and empty levels close together. A molecule with a small gap was tried at other total moments. Other methods began from r²SCAN+rVV10's moments, and on a slab kept an open shell's total. The lowest state is given, and that search can miss a lower one. The values in HSE06-D3(BJ), rev-vdW-DF2 and RPBE are such single points on r²SCAN+rVV10's structures, and not those methods' own minima or saddles. RPBE has no dispersion term, so can put a state that dispersion binds, as it does a large adsorbed molecule, far too high. Short launches in RPBE start each run, seed its spins, and print the charges of r²SCAN+rVV10's orbitals, which they then hold still. Their energies and forces, of which VASP can warn, aren't used.", "search": "Paths were searched with the potential PET-MAD (PET-MAD-S 1.6, learned from r²SCAN without spin), with D3(BJ) added. From 28 choices of reacting atoms it relaxed 247 poses with the bonds half made, tried to climb from 33 of them to saddles, and drove the bonds from 20 other starts, and found 34 paths, repeats included. The choices were of these sorts: at an NH₂ bonded to one Al, with that group's own hydrogen; at an NH bonded to three Al, with that group's own hydrogen; at an NH₂ bonded to one Al, with the proton of a neighbour, an NH₂ bonded to one Al; at an NH bonded to three Al, with the proton of a neighbour, an NH₂ bonded to one Al; at an NH₂ bonded to one Al, with the proton of a neighbour, an NH bonded to three Al; at an NH bonded to three Al, with the proton of a neighbour, an NH bonded to three Al; at an NH bonded to three Al, with that group's own hydrogen, from a start that also touches an NH₂ bonded to one Al; at an NH₂ bonded to one Al, with that group's own hydrogen, from a start that also touches an NH bonded to three Al; and 2 more. A second learned potential made 180 further searches for saddles and relaxed 200 poses of the adsorbed gas. The path that is given began as the second potential's proposal. 5 of the lowest paths were then tried in DFT. Each saddle has a negative curvature in DFT, and was followed down on both sides. A lower path, or another reaction altogether, may exist. Any barrier between the gas and the path's start wasn't searched for in DFT.", "zero_point_terms": "They are harmonic, from the vibrations of 20 atoms at and around the reacting bonds, with all the others held. Each is for r²SCAN+rVV10's own states, and needn't suit a method whose value is between others. None is given for a value whose free molecule isn't wholly among those atoms. DFT's are from central differences of 0.03 Å, which soften the turning of an X–H, so that a free H₂'s or HF's reads up to about 200i cm⁻¹. "}, "known_errors": ["This sort of step missed our check against measurements. Against 4 measured apparent activation energies, of silanes with silica's OH and of water with Al–CH₃, with zero-point terms added, r²SCAN+rVV10 was off by 0.27 eV on average (31% of their mean size), and too low in 2. On the same structures the error was 0.26 eV (30%) in HSE06-D3(BJ), 0.28 eV (33%) in rev-vdW-DF2, 0.48 eV (56%) in RPBE. Of 5 differences over 0.3 eV between those cases, r²SCAN+rVV10 had the right sign in 3, and was off by 0.45 eV (55%) on average. One reference was measured in supercritical CO₂, and one is our slope through two measured rates. No barrier of a metal precursor, or on a nitride, was checked. As a rough test of energies, one molecule's ligand exchanges in r²SCAN+rVV10 released this share of a whole cycle's measured heat, which includes the film's condensation: 72% for Al₂O₃. These checks, and any counts of repeated searches, are from calculations in our DFT code, another code. On our DFT code's structures for 81 cases, VASP's barriers and energies differed from that code's by a mean 0.016 eV in r²SCAN+rVV10 (1.4% of their mean size), by 0.009 eV or less in HSE06-D3(BJ) and RPBE (under 1%), and by 0.031 eV in rev-vdW-DF2 (3%). In the 38 quickest of 64 cases that were repeated whole, r²SCAN+rVV10's values differed by a median 0.013 eV (1%). But three of those searches ended with another path or site, and had values up to fourfold, or 1.5 eV, apart.", "In 97 random steps of this kind, searched with one potential, a second search with twice the tries found a path more than 0.1 eV lower, or one with no barrier, in 16, where barriers averaged 0.9 eV. Three slower ones hadn't ended, and neither search can find a mechanism that wasn't among its routes.", "In our DFT code, a finer k-mesh moved barriers and reaction energies by under 0.01 eV on average (under 1%), and by 0.17 eV at most.", "Energies are electronic ones, extrapolated to no smearing, with no zero-point, thermal or entropy terms and no spin–orbit coupling. They hold for this slab and coverage, and the slab's size wasn't varied for this case."], "doubts": ["Some of these results are doubtful; see the notes after them."], "reacting_bonds": {"site_and_mechanism": "at an NH₂ bonded to one Al, with the proton of a neighbour, an NH₂ bonded to one Al", "bonds_to_form": ["H111–N156", "Al145–N103"], "bonds_to_break": ["N109–H111"], "pairs_that_the_search_drew_together": ["H104–N109"], "bonds_free_to_break_or_stay": ["Al145–N156", "N103–H104"]}, "outcome": "Two saddles were found on the path. The path's largest rise is from the adsorbed complex to the products apart.", "values": [{"quantity": "barrier", "definition": "The energy of saddle 1 less that of the adsorbed complex. It's the path's largest rise from a minimum to a later saddle. The path itself starts 0.44 eV above the latter, and no barrier between those two was calculated.", "eV": null}, {"quantity": "saddle's energy from the gas", "definition": "The energy of saddle 1 less that of the reactants apart. It's negative where the saddle lies below the gas's level.", "eV": null}, {"quantity": "reverse barrier", "definition": "The energy of saddle 1 less that of the path's end. It's the largest such rise on the way back from the path's end.", "eV": null}, {"quantity": "largest rise", "definition": "Each method's own largest rise from one state to a later one, between the reactants and the products, among the states that it calculated. In r²SCAN+rVV10 it's from the adsorbed complex to the products apart.", "eV": null}, {"quantity": "adsorption energy", "definition": "The energy of the adsorbed complex less that of the reactants apart. It's negative where the gas binds, before it reacts. Only places near the reacting sites were searched.", "eV": {"r²SCAN+rVV10": -1.51, "HSE06-D3(BJ)": -1.57, "rev-vdW-DF2": -1.26, "RPBE": 0.58}, "agreement": "The slab's 3 methods with dispersion agree on the sign, and span 0.31 eV, or 21% of r²SCAN+rVV10's value. RPBE, without dispersion, has the opposite sign to r²SCAN+rVV10."}, {"quantity": "reaction energy", "definition": "The energy of the products apart less that of the reactants apart. It's negative where the step releases energy. The surface after was relaxed from this path's end, and may not be in its lowest form.", "eV": {"r²SCAN+rVV10": -0.39, "HSE06-D3(BJ)": -0.49, "rev-vdW-DF2": -0.29, "RPBE": 0.35}, "agreement": "The slab's 3 methods with dispersion agree on the sign, and span 0.20 eV, or 51% of r²SCAN+rVV10's value. RPBE, without dispersion, has the opposite sign to r²SCAN+rVV10."}, {"quantity": "reaction energy to the lowest product found", "definition": "The same equation's energy, to the lowest product of a separate search over sites and conformers, which a learned potential proposed and DFT relaxed. No path to that product was calculated. This case's series take this value. Its route or site, before it relaxed: at an NH₂ bonded to one Al, with the proton of a neighbour, an NH₂ bonded to one Al. In it N103 is bonded to H105, Al87 and Al145; H104 is bonded to N109; N109 is bonded to H104, H110, Al89 and Al145; Al145 is bonded to N147, N103, N165 and N109.", "eV": {"r²SCAN+rVV10": -1.47, "HSE06-D3(BJ)": -1.63, "rev-vdW-DF2": -1.3, "RPBE": -0.44}, "agreement": "The slab's 3 methods with dispersion agree on the sign, and span 0.33 eV, or 22% of r²SCAN+rVV10's value. RPBE, without dispersion, has the same sign as r²SCAN+rVV10."}, {"quantity": "reaction energy before anything leaves", "definition": "The energy of the path's end less that of the reactants apart.", "eV": {"r²SCAN+rVV10": -1.5, "HSE06-D3(BJ)": -1.54, "rev-vdW-DF2": -1.29, "RPBE": 0.32}, "agreement": "The slab's 3 methods with dispersion agree on the sign, and span 0.25 eV, or 17% of r²SCAN+rVV10's value. RPBE, without dispersion, has the opposite sign to r²SCAN+rVV10."}, {"quantity": "desorption energy of what leaves", "definition": "The energy of the products apart less that of the path's end. It includes the surface's relaxation afterwards, and no barrier to it was searched for.", "eV": {"r²SCAN+rVV10": 1.11, "HSE06-D3(BJ)": 1.05, "rev-vdW-DF2": 1.0, "RPBE": 0.03}, "agreement": "The slab's 3 methods with dispersion agree on the sign, and span 0.11 eV, or 10% of r²SCAN+rVV10's value.", "zero_point_term_to_add_eV": {"r²SCAN+rVV10": -0.1}}], "notes": ["No rate is given, since the barrier or the vibrations that were calculated don't support one.", "HSE06-D3(BJ)'s exact exchange is on VASP's coarser grid (PRECFOCK = Fast). "], "states": {"about": "All of these are r²SCAN+rVV10's, unless a key names another method. An atom's number is its place in the cell, and a bonded neighbour is any atom within about 1.3 times the sum of the covalent radii, which at a saddle can be a mere contact. Energies count from the surface before the step, with any arriving gas far away. An imaginary wavenumber is from DFT's curvature along a direction that the optimiser's model gave, so its size is roughly a lower limit. Stiff vibrations are the harmonic ones above 1300 cm⁻¹, of the atoms around the reacting bonds alone. A slab's gap and edges are those of the whole thin slab at its k-points, surface states and underside included, so they aren't the material's own. Where a molecule has no bound empty level, its LUMO is a state of its box. The dipole is the whole cell's, and is positive where its positive end is on top. Bader's charges are from VASP's smooth valence density, in basins that critic2 found, and in tests lay up to 0.23 e from those of our DFT code (about 6% of Si's, and 10% of H's). ", "in_order": [{"state": "the surface before the step", "is": "a minimum", "lengths_Å": {"N109–H111": 1.01, "H104–N109": 2.23, "N103–H104": 1.02}, "stiff_vibrations_per_cm": [1561, 1579, 3448, 3456, 3555, 3557], "bonded_neighbours_Å": {"N103": "H105 1.01, H104 1.02, Al87 1.83", "H104": "N103 1.02", "N109": "H111 1.01, H110 1.02, Al89 1.83", "H111": "N109 1.01"}, "bader_charges_e": {"N103": -1.62, "H104": 0.44, "N109": -1.63, "H111": 0.4}, "gap_eV": {"r²SCAN+rVV10": 4.14, "HSE06-D3(BJ)": 4.92}, "band_edges_from_the_vacuum_eV": {"r²SCAN+rVV10": {"highest_filled": -5.28, "lowest_empty": -1.14}, "HSE06-D3(BJ)": {"highest_filled": -5.92, "lowest_empty": -1.0}}, "dipole_e_Å": 0.0}, {"state": "the arriving gas", "is": "a molecule of AlC₆H₁₈N₃", "lengths_Å": {"Al145–N156": 1.78}, "bonded_neighbours_Å": {"Al145": "N165 1.78, N156 1.78, N147 1.78", "N156": "C157 1.45, C155 1.45, Al145 1.78"}, "bader_charges_e": {"Al145": 2.35, "N156": -1.54}, "homo_lumo_gap_eV": {"r²SCAN+rVV10": 4.42, "HSE06-D3(BJ)": 4.9}}, {"state": "the adsorbed complex", "is": "a minimum off the path, the lowest that was found with the gas whole, which may lie at another site", "energy_eV": -1.51, "lengths_Å": {"Al145–N156": 1.82, "Al145–N103": 2.01, "Al145–H105": 2.3}, "bonded_neighbours_Å": {"N103": "H104 1.03, H105 1.03, Al87 1.90, Al145 2.01", "H105": "N103 1.03", "Al145": "N156 1.82, N147 1.83, N165 1.83, N103 2.01", "N156": "C157 1.44, C155 1.44, Al145 1.82"}, "bader_charges_e": {"N103": -1.72, "H105": 0.45, "Al145": 2.42, "N156": -1.46, "sum over the atoms from the gas": 0.02}, "gap_eV": {"r²SCAN+rVV10": 2.61, "HSE06-D3(BJ)": 3.3}, "dipole_e_Å": -0.53}, {"state": "the path's start", "is": "a minimum", "energy_eV": -1.07, "lengths_Å": {"H111–N156": 3.82, "Al145–N103": 2.03, "N109–H111": 1.01, "H104–N109": 2.58, "Al145–N156": 1.8, "N103–H104": 1.02}}, {"state": "saddle 1", "is": "a saddle", "lengths_Å": {"H111–N156": 2.91, "Al145–N103": 1.95, "N109–H111": 1.02, "H104–N109": 1.24, "Al145–N156": 1.82, "N103–H104": 1.4}, "angles_deg": {"N109–H111–N156": 123, "Al145–N156–H111": 77, "N156–Al145–N103": 109, "H104–N103–Al145": 88}, "imaginary_wavenumber_per_cm": 824, "bonded_neighbours_Å": {"N103": "H105 1.03, Al87 1.84, Al145 1.95", "H104": "N109 1.24", "N109": "H110 1.02, H111 1.02, H104 1.24, Al89 1.89", "H111": "N109 1.02", "Al145": "N156 1.82, N165 1.85, N147 1.85, N103 1.95", "N156": "C157 1.44, C155 1.45, Al145 1.82"}, "bader_charges_e": {"N103": -1.84, "H104": 0.5, "N109": -1.53, "H111": 0.44, "Al145": 2.42, "N156": -1.48}, "gap_eV": {"r²SCAN+rVV10": 2.12, "HSE06-D3(BJ)": 2.83}, "dipole_e_Å": -0.7}, {"state": "intermediate 1", "is": "a minimum", "energy_eV": -1.08, "lengths_Å": {"H111–N156": 2.17, "Al145–N103": 1.86, "N109–H111": 1.04, "H104–N109": 1.07, "Al145–N156": 1.85, "N103–H104": 2.81}}, {"state": "saddle 2", "is": "a saddle", "energy_eV": -1.03, "lengths_Å": {"H111–N156": 1.47, "Al145–N103": 1.85, "N109–H111": 1.2, "H104–N109": 1.03, "Al145–N156": 1.9, "N103–H104": 2.86}, "angles_deg": {"N109–H111–N156": 162, "Al145–N156–H111": 88, "N156–Al145–N103": 107, "H104–N103–Al145": 61}, "imaginary_wavenumber_per_cm": 538, "bonded_neighbours_Å": {"N103": "H105 1.02, Al87 1.81, Al145 1.85", "H104": "N109 1.03", "N109": "H104 1.03, H110 1.04, H111 1.20, Al89 1.88", "H111": "N109 1.20", "Al145": "N165 1.84, N103 1.85, N156 1.90, N147 1.90", "N156": "C157 1.46, C155 1.46, Al145 1.90"}, "bader_charges_e": {"N103": -1.95, "H104": 0.46, "N109": -1.6, "H111": 0.49, "Al145": 2.42, "N156": -1.39}, "gap_eV": {"r²SCAN+rVV10": 2.34, "HSE06-D3(BJ)": 3.08}, "dipole_e_Å": -0.42}, {"state": "the path's end", "is": "a minimum", "energy_eV": -1.5, "lengths_Å": {"H111–N156": 1.03, "Al145–N103": 1.82, "N109–H111": 2.54, "H104–N109": 1.02, "Al145–N156": 2.02, "N103–H104": 2.79}, "bonded_neighbours_Å": {"N103": "H105 1.03, Al145 1.82, Al87 1.82", "H104": "N109 1.02", "N109": "H110 1.01, H104 1.02, Al89 1.82", "H111": "N156 1.03", "Al145": "N103 1.82, N165 1.84, N147 1.85, N156 2.02", "N156": "H111 1.03, C155 1.48, C157 1.48, Al145 2.02"}, "bader_charges_e": {"N103": -1.96, "H104": 0.43, "N109": -1.62, "H111": 0.47, "Al145": 2.42, "N156": -1.31}, "gap_eV": {"r²SCAN+rVV10": 3.04, "HSE06-D3(BJ)": 3.81}, "dipole_e_Å": 0.06}, {"state": "the surface after the step", "is": "a minimum", "lengths_Å": {"Al145–N103": 1.78, "H104–N109": 1.02, "N103–H104": 2.29}, "stiff_vibrations_per_cm": [1561, 3312, 3454, 3555], "bonded_neighbours_Å": {"N103": "H105 1.03, Al145 1.78, Al87 1.83", "H104": "N109 1.02", "N109": "H110 1.01, H104 1.02, Al89 1.83", "Al145": "N147 1.78, N103 1.78, N165 1.79"}, "bader_charges_e": {"N103": -1.99, "H104": 0.41, "N109": -1.62, "Al145": 2.35}, "gap_eV": {"r²SCAN+rVV10": 3.56, "HSE06-D3(BJ)": 4.33}, "band_edges_from_the_vacuum_eV": {"r²SCAN+rVV10": {"highest_filled": -4.83, "lowest_empty": -1.27}, "HSE06-D3(BJ)": {"highest_filled": -5.47, "lowest_empty": -1.14}}, "dipole_e_Å": -0.05}, {"state": "the leaving gas", "is": "a molecule of C₂H₇N", "lengths_Å": {"H111–N156": 1.01}, "bonded_neighbours_Å": {"H111": "N156 1.01", "N156": "H111 1.01, C157 1.45, C155 1.45"}, "bader_charges_e": {"H111": 0.39, "N156": -1.14}, "homo_lumo_gap_eV": {"r²SCAN+rVV10": 5.13, "HSE06-D3(BJ)": 5.61}}]}, "structures": {"about": "Positions in Å of the reacting groups and the atoms that hold them, with the vacuum along +z. The slab is periodic in its plane, so two bonded atoms may be printed a cell apart. The minima and saddles are r²SCAN+rVV10's.", "saddle 1": "Al87 0.60 8.76 17.58; Al89 3.32 10.23 17.47; N103 1.01 8.26 19.31; H104 2.29 8.84 19.29; H105 0.77 7.26 19.28; N109 3.21 9.66 19.27; H110 3.96 9.18 19.77; H111 2.88 10.36 19.93; Al145 1.17 8.18 21.25; C146 3.93 8.68 22.10; N147 2.91 7.74 21.70; C148 3.33 6.40 22.04; H149 4.88 8.58 21.53; H150 3.58 9.72 22.00; H151 4.22 8.55 23.16; H152 2.56 5.67 21.79; H153 3.55 6.29 23.12; H154 4.26 6.11 21.51; C155 1.14 10.15 23.31; N156 0.83 9.83 21.93; C157 -0.16 10.72 21.39; H158 0.24 10.17 23.95; H159 1.61 11.15 23.40; H160 1.83 9.42 23.73; H161 0.21 11.77 21.34; H162 -0.42 10.41 20.37; H163 -1.09 10.75 21.98; C164 -0.88 6.99 22.83; N165 -0.02 6.83 21.68; C166 0.10 5.44 21.33; H167 -0.97 8.05 23.09; H168 -0.51 6.46 23.72; H169 -1.90 6.61 22.64; H170 0.72 5.30 20.43; H171 -0.89 4.99 21.11; H172 0.55 4.82 22.13", "saddle 2": "Al87 0.63 8.72 17.61; Al89 3.31 10.25 17.49; N103 0.93 8.05 19.27; H104 3.63 8.96 19.59; H105 0.15 7.41 19.41; N109 3.47 9.94 19.33; H110 4.32 10.46 19.61; H111 2.62 10.18 20.15; Al145 1.61 8.23 20.98; C146 4.56 8.15 21.73; N147 3.39 7.57 21.11; C148 3.30 6.19 21.56; H149 5.48 7.59 21.45; H150 4.72 9.19 21.43; H151 4.53 8.13 22.84; H152 2.47 5.67 21.07; H153 3.13 6.10 22.65; H154 4.23 5.63 21.34; C155 2.47 10.70 22.44; N156 1.74 10.10 21.32; C157 0.48 10.81 21.14; H158 1.84 10.76 23.34; H159 2.78 11.72 22.20; H160 3.35 10.12 22.69; H161 0.66 11.88 20.95; H162 -0.08 10.39 20.31; H163 -0.15 10.74 22.04; C164 0.36 7.78 23.51; N165 0.45 7.38 22.12; C166 -0.03 6.03 21.95; H167 0.71 8.81 23.64; H168 0.96 7.14 24.18; H169 -0.68 7.74 23.88; H170 0.05 5.72 20.90; H171 -1.09 5.92 22.25; H172 0.54 5.30 22.56", "the path's end": "Al87 0.63 8.72 17.60; Al89 3.30 10.24 17.52; N103 0.83 7.96 19.25; H104 3.35 9.04 19.76; H105 0.08 7.27 19.27; N109 3.22 9.94 19.31; H110 3.65 10.64 19.91; H111 1.06 10.37 20.58; Al145 1.32 8.04 21.00; C146 4.11 8.71 22.06; N147 3.04 7.83 21.63; C148 3.37 6.48 22.04; H149 5.08 8.43 21.60; H150 3.92 9.75 21.80; H151 4.26 8.67 23.16; H152 2.57 5.78 21.77; H153 3.51 6.39 23.13; H154 4.30 6.12 21.57; C155 1.22 10.65 22.60; N156 0.71 9.91 21.43; C157 -0.78 9.96 21.40; H158 0.87 10.16 23.51; H159 0.85 11.68 22.59; H160 2.30 10.65 22.59; H161 -1.13 10.99 21.46; H162 -1.13 9.50 20.47; H163 -1.16 9.38 22.24; C164 0.14 6.98 23.36; N165 0.22 6.88 21.92; C166 -0.04 5.53 21.50; H167 0.36 7.99 23.71; H168 0.85 6.30 23.88; H169 -0.87 6.72 23.73; H170 0.11 5.41 20.42; H171 -1.07 5.21 21.72; H172 0.63 4.79 22.01"}, "notes_on_the_results": {"doubts": ["The path's start lies 0.44 eV above the adsorbed complex. No path up to it was converged, so a higher saddle may lie there. Or a much easier way may start from that complex.", "One of the potential's lowest adsorbed complexes reacted as DFT relaxed it, by this step or another, so there may be a way with no barrier, or a deeper well before the saddle.", "This path's product lies 1.1 eV above the lowest that was found in r²SCAN+rVV10, so the rise to it is this path's alone, and the step's may be far lower."]}, "run_times": ["search for the step's paths with the learned potential PET-MAD and D3(BJ) (172 atoms): 10,303 s on 16 vCPUs (AMD EPYC).", "first guesses at the step's saddles with the learned potential PET-MAD and D3(BJ) (172 atoms): 721 s on 16 vCPUs (AMD EPYC).", "searches for saddles and their ends with a learned potential, and not DFT, 3 runs (172 atoms): 45 to 341 s each on one shared H100.", "turning groups about their bonds, with no energies: 6 s on 4 vCPUs (AMD EPYC).", "relaxations with a learned potential, and not DFT, 2 runs (162 to 172 atoms): 35 to 80 s each on one shared H100.", "checks of the proposed structures with the learned potential PET-MAD and D3(BJ), 2 runs (172 atoms): 74 to 990 s each on 8 vCPUs (AMD EPYC).", "r²SCAN+rVV10 relaxation in VASP, with the learned potential PET-MAD choosing the steps, 11 runs (144 to 172 atoms): 299 to 884 s each on 32 vCPUs (AMD EPYC, Intel Xeon).", "r²SCAN+rVV10 single point in VASP, after a rough start in RPBE, 16 runs (144 to 172 atoms): 190 to 335 s each on 32 vCPUs (AMD EPYC, Intel Xeon).", "r²SCAN+rVV10 relaxation of a molecule in VASP, with the learned potential PET-MAD choosing the steps, 4 runs (10 to 28 atoms): 172 to 6,200 s each on 8 vCPUs (AMD EPYC).", "r²SCAN+rVV10 single point of a molecule in VASP, after a rough start in RPBE, 3 runs (10 to 28 atoms): 167 to 241 s each on 8 vCPUs (AMD EPYC).", "r²SCAN+rVV10 search for saddles and their ends in VASP, with the learned potential PET-MAD choosing the steps, 3 runs (172 atoms): 3,890 to 18,522 s each on 32 vCPUs (AMD EPYC).", "search for the lowest product with the learned potential PET-MAD and D3(BJ) (172 atoms): 1,202 s on 16 vCPUs (AMD EPYC).", "rev-vdW-DF2 single point in VASP, after a rough start in RPBE, 7 runs (144 to 172 atoms): 150 to 229 s each on 16 vCPUs (AMD EPYC, Intel Xeon).", "RPBE single point in VASP, after a rough start in RPBE, 7 runs (144 to 172 atoms): 124 to 206 s each on 16 vCPUs (AMD EPYC, Intel Xeon).", "HSE06-D3(BJ) single point in VASP, after a rough start in RPBE, 7 runs (144 to 172 atoms): 284 to 722 s each on 32 vCPUs (AMD EPYC, Intel Xeon).", "rev-vdW-DF2 single point of a molecule in VASP, after a rough start in RPBE, 2 runs (10 to 28 atoms): 66 to 3,814 s each on 8 vCPUs (AMD EPYC, Intel Xeon).", "RPBE single point of a molecule in VASP, after a rough start in RPBE, 2 runs (10 to 28 atoms): 33 to 1,841 s each on 8 vCPUs (AMD EPYC, Intel Xeon).", "HSE06-D3(BJ) single point of a molecule in VASP, after a rough start in RPBE, 2 runs (10 to 28 atoms): 47 to 84 s each on 8 vCPUs (AMD EPYC, Intel Xeon).", "r²SCAN+rVV10 force constants by finite differences in VASP, 6 runs (144 to 172 atoms): 2,636 to 9,202 s each on 32 vCPUs (AMD EPYC, Intel Xeon).", "r²SCAN+rVV10 force constants by finite differences in VASP, 2 runs (10 to 28 atoms): 1,930 to 6,648 s each on 8 vCPUs (AMD EPYC, Intel Xeon)."]}